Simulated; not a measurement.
{"formula": "Zr6Fe2Pd", "space_group": "Immm", "property": "magnetic ground state among collinear orders", "method": {"name": "r²SCAN", "program": "dft", "known_error": "On metals of V to Ni other than oxides and halides in our tests, it told rightly whether a magnet has a net moment or is an antiferromagnet in 82 of 96, made strong magnets' net moments 14% too large on average, and gave moments to 13 of 22 that have no magnetic order. Its competing phases and elements may have used any of our builds. Put on one zero, their energies agreed within 0.13 meV per atom in nine of ten, but about one magnetic run in fifty ended in another state."}, "notes": ["The moments are spins alone, and a site's is that within a sphere whose radius is about 0.4 of its atom's shortest bond.", "A label such as Zr1 counts that element's sites, in the structure's order.", "Moments that are too large can reverse the polarisation's sign, as they do in iron.", "r²SCAN puts the magnetic metals Cr, Fe and Co too low in energy beside many of their compounds, so one that has been made can seem unstable, most of all where that element is among its competing phases.", "In our tests r²SCAN made most magnetic metals' net moments too large, a few by over half. A weak moment can be several times too large, and even a large one may not be real."], "caution": "Some of these results are doubtful; see the notes after them.", "structure": {"cell": {"a": 8.674, "b": 8.816, "c": 9.197}, "sites": [["Zr", "8l", 0, 0.3043, 0.2404], ["Zr", "8m", 0.1936, 0, 0.1729], ["Zr", "8n", 0.2815, 0.313, 0], ["Fe", "4g", 0, 0.1596, 0], ["Fe", "4i", 0, 0, 0.3816], ["Pd", "2b", 0, 0.5, 0.5], ["Pd", "2d", 0.5, 0, 0.5]], "relaxed_in": "r²SCAN", "starting_structure": "a calculated one from the Alexandria database"}, "values": {"magnetic_order": "ferromagnetic", "kind_of_order_is_decided_in_this_method": false, "net_moment_μB_per_formula_unit": 0.67, "magnetisation_T": 0.044, "site_moments_μB": {"Zr1": -0.15, "Zr2": -0.17, "Zr3": -0.15, "Fe1": 1.05, "Fe2": 1.57}, "spin_polarisation_at_fermi_level_percent": -9, "list_of_orders": [{"order": "parallel spins", "energy_meV_per_magnetic_atom": 0}, {"order": "spins opposed in none of the Fe2–Fe2 pairs at 2.18 Å, none of the Fe1–Fe1 pairs at 2.81 Å, none of the Fe1–Fe2 pairs at 3.78 Å and half at 5.39 Å", "energy_meV_per_magnetic_atom": 3.8}, {"order": "spins opposed in none of the Fe2–Fe2 pairs at 2.18 Å, all of the Fe1–Fe1 pairs at 2.81 Å, half of the Fe1–Fe2 pairs at 3.78 Å and none at 5.39 Å", "energy_meV_per_magnetic_atom": 5.0}, {"order": "spins opposed in all of the Fe2–Fe2 pairs at 2.18 Å, all of the Fe1–Fe1 pairs at 2.81 Å, half of the Fe1–Fe2 pairs at 3.78 Å and half at 5.39 Å (1.0 μB on Fe)", "energy_meV_per_magnetic_atom": 26}]}, "ground_state": {"method": "r²SCAN", "program": "dft", "energy_above_hull_meV_per_atom": 124}, "notes_on_the_results": {"notes": ["By their coarse meshes of k-points, the list's energies can be several meV off.", "The polarisation is averaged over about 0.1 eV, and is negative since it favours the minority spin.", "The magnetic order is undecided, since the lowest states are too close to rank with confidence. One of them has opposed spins and no net moment, and the values are for another.", "No state is clearly lower than this one, of those found from 25 collinear starts. The list's distances and energies, per Fe, are from rougher runs with fewer k-points, on the structure relaxed from parallel spins. With the two compared states relaxed and with the full k-points, the best other state (spins opposed in none of the Fe2–Fe2 pairs at 2.18 Å, none of Fe1–Fe1 at 2.81 Å, all of Fe1–Fe2 at 3.78 Å and none at 5.39 Å) lies 3.3 meV per Fe higher. The list leaves out further states, from +6.7 up."]}}